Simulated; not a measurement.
{"formula": "LaTiSbO6", "space_group": "P312", "property": "lattice thermal conductivity", "of": {"temperature_K": 300}, "method": {"name": "the phonons' Boltzmann equation with three-phonon, four-phonon and isotope scattering, and wave-like tunnelling between branches, on forces from r²SCAN", "program": "The DFT code, phono3py 4.13 and FourPhonon 1.3, with our own scripts for the force constants", "known_error": "In our test of r²SCAN near 300 K on 44 crystals that are bonded in three dimensions, it lay typically 13% above single crystals' measured values and 50% above polycrystals', and one in ten was off by a factor of 2."}, "notes": ["The crystal is taken as perfectly ordered, and any mixing of its elements on one kind of site, as in a solid solution, would usually lower the conductivity, and greatly if their masses differ widely.", "The conductivity is a mean over directions, for the perfect lattice as it is at 0 K, whether or not that survives to this temperature.", "The force constants were fitted to the forces in 158 randomly displaced supercells, with Born charges found by perturbation theory with r²SCAN.", "The strongest bonds set the cubic forces' share, which says little of a loosely held atom.", "The carriers' medians are weighted by the heat that each mode carries, and that of the free path needn't be the product of the other two. These medians follow whichever modes still carry the heat, so more scattering can raise them.", "Branches are counted from the lowest at each wavevector.", "The phonons' mesh has 1,331 wavevectors, and a listed mode's share of the heat is that of all its equivalent wavevectors together. The modes nearest Γ also stand for the longer waves that the mesh misses, so their shares, and those of the lowest frequencies, depend on the mesh.", "Tunnelling between branches is in the conductivity, and is left out of the shares of the heat and of the medians.", "Wavevectors q are in the reciprocal axes of the conventional cell.", "The values leave out spin–orbit coupling.", "The remaining notes are on the crystal's structure and ground state.", "In a wide-gap oxide of Ti, V, Nb, Ta, Mo or W, the gap in r²SCAN is typically 0 to 15% below the measured edge of absorption, by our tests."], "caution": "The crystal's structure or ground state is in some doubt; see the notes after the results.", "values": {"conductivity_W_per_m_K": 5.0, "conductivity_by_axis_W_per_m_K": {"a": 5.3, "b": 5.3, "c": 4.3}, "isotopically_pure_conductivity_W_per_m_K": 5.0, "conductivity_in_100_nm_grains_W_per_m_K": 3.9, "conductivity_by_axis_within_one_100_nm_grain_W_per_m_K": {"a": 4.1, "b": 4.1, "c": 3.3}, "frequency_below_which_heat_is_carried_in_100_nm_grains_cm-1": {"50%": 75, "90%": 268}, "percent_of_heat_by_the_lowest_three_branches_in_100_nm_grains": 71, "lattice_thermal_diffusivity_mm2_per_s": 2.2, "isochoric_heat_capacity_MJ_per_m3_K": 2.3, "heat_carriers": {"median_free_path_nm": 15, "median_speed_km_per_s": 2.8, "median_lifetime_ps": 6.0, "percent_of_heat_capacity_that_carries_half_the_heat": 2.1}, "frequency_below_which_heat_is_carried_cm-1": {"50%": 65, "90%": 205}, "percent_of_heat_by_frequency_cm-1": {"0 to 50": 32, "50 to 100": 43, "100 to 150": 8, "150 to 200": 6, "200 to 250": 2, "250 to 300": 3, "300 to 350": 2, "over 350": 3}, "percent_of_heat_by_branch": {"1": 28, "2": 27, "3": 22, "4": 2, "5": 2, "6": 3, "7 to 27": 15}, "modes_that_carry_the_most_heat": [{"branch": 3, "at": "q = (1/11, 0, 0)", "equivalent_wavevectors": 6, "frequency_cm-1": 46, "speed_km_per_s": 6.7, "lifetime_ps": 21, "percent_of_heat": 5.8}, {"branch": 1, "at": "q = (1/11, 0, 1/11)", "equivalent_wavevectors": 12, "frequency_cm-1": 28, "speed_km_per_s": 3.5, "lifetime_ps": 32, "percent_of_heat": 3.9}, {"branch": 2, "at": "q = (1/11, 0, 1/11)", "equivalent_wavevectors": 12, "frequency_cm-1": 29, "speed_km_per_s": 3.5, "lifetime_ps": 29, "percent_of_heat": 3.6}, {"branch": 3, "at": "q = (1/11, 0, 1/11)", "equivalent_wavevectors": 12, "frequency_cm-1": 56, "speed_km_per_s": 6.2, "lifetime_ps": 6.8, "percent_of_heat": 2.6}, {"branch": 3, "at": "q = (0, 0, 1/11)", "equivalent_wavevectors": 2, "frequency_cm-1": 32, "speed_km_per_s": 5.4, "lifetime_ps": 40, "percent_of_heat": 2.2}, {"branch": 2, "at": "q = (1/11, 0, 0)", "equivalent_wavevectors": 6, "frequency_cm-1": 26, "speed_km_per_s": 3.9, "lifetime_ps": 21, "percent_of_heat": 1.9}, {"branch": 2, "at": "q = (1/11, 1/11, 0)", "equivalent_wavevectors": 6, "frequency_cm-1": 40, "speed_km_per_s": 3.5, "lifetime_ps": 25, "percent_of_heat": 1.3}, {"branch": 3, "at": "q = (1/11, 1/11, 0)", "equivalent_wavevectors": 6, "frequency_cm-1": 77, "speed_km_per_s": 5.9, "lifetime_ps": 7.3, "percent_of_heat": 1.1}], "heat_capacity_weighted_anharmonic_linewidth_percent_of_frequency": 2.0, "cubic_forces_at_classical_thermal_displacements_percent_of_harmonic": 15, "four_phonon_percent_of_heat_carrying_phonons_scattering": 5, "tunnelling_percent_of_conductivity": 5}, "structure": {"cell": {"a": 5.225, "c": 5.187}, "sites": [["La", "1a", 0, 0, 0], ["Ti", "1d", "1/3", "2/3", 0.5], ["Sb", "1f", "2/3", "1/3", 0.5], ["O", "6l", 0.0019, 0.3754, 0.289]], "relaxed_in": "r²SCAN", "starting_structure": "a calculated one from the Materials Project"}, "ground_state": {"method": "r²SCAN", "program": "dft", "energy_above_hull_meV_per_atom": 8, "magnetic_order": "none"}, "notes_on_the_results": {"notes": ["The conductivity would be 5% higher without four-phonon scattering, and 1% lower in the relaxation-time approximation.", "Our own correction for the longest sound waves, which phono3py's mesh samples poorly, gives 9% of the conductivity.", "The grains' walls are taken to scatter every phonon. The conductivity in grains includes 0.25 W/(m K) of tunnelling, which was calculated again with the walls' scattering added to the modes' widths. The values by axis within one grain include tunnelling.", "Tunnelling isn't calculated again for the mean values without four-phonon scattering and with one isotope of each element, but is held at 0.24 W/(m K).", "By the fitted force constants, the lowest optical mode at Γ is 111 cm⁻¹, moving the atoms mostly along c, with 43% of its kinetic energy on La, 33% on Sb and 16% on O; and the lowest mode of the waves that double the cell, at L, is 11 cm⁻¹, moving the atoms mostly perpendicular to c, with 65% of its kinetic energy on La, 14% on O and 13% on Sb. Under 40 cm⁻¹ the fit can be off by tens of cm⁻¹, and can hide a weak instability. A mode can be low because its atoms are heavy, so these shares needn't show which atom is held most loosely.", "A separate calculation of its harmonic spectrum, by frozen waves, found no imaginary mode at its own wavevectors.", "The remaining notes are on the crystal's structure and ground state.", "The crystal lies 8 meV per atom above another structure of this formula, one built by analogy with a form of LaTiTaO₆, in space group Pna2_1."]}, "run_times": {"this_property": ["Drawing of randomly displaced supercells: 2 s on 4 vCPUs (AMD EPYC).", "r²SCAN single point, 148 runs: from 10 s (27 atoms, 12 k-points) to 29 s (45 atoms, 9 k-points) on 4 vCPUs (AMD EPYC), summing to 41 min.", "r²SCAN single point, 14 runs (45 atoms, 12 k-points): 8 to 12 s each on 16 vCPUs (AMD EPYC), summing to 2.3 min.", "r²SCAN DFPT permittivity and Born charges with their ground state (9 atoms, 81 k-points, further k-points of its own for the field's response): 21 s on 4 vCPUs (AMD EPYC).", "phono3py and FourPhonon, phonon Boltzmann transport with three-phonon scattering and randomly sampled four-phonon processes, after a fit of force constants to given forces (9 atoms, 1,331 three-phonon q-points): 4.0 min on 16 vCPUs (Intel Xeon).", "Together these used 4.5 vCPU-hours."]}}